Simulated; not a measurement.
{"formula": "GaSb", "space_group": "F-43m", "property": "a first look at the mean thermal expansion and, from orthorhombic up, each axis's", "method": {"name": "quasi-harmonic phonons in a learned potential, starting from the crystal as relaxed in r²SCAN+rVV10", "program": "the learned potential PET-OMat", "settings": {"potential": "PET-OMat"}, "run_in": "PET-OMat", "by_quantity": ["bulk modulus: PET-OMat, Reuss's bound at 300 K, on a structure that the potential relaxed and DFT didn't", "Grüneisen parameter, linear thermal expansion: PET-OMat, quasi-harmonic to first order, on a structure that the potential relaxed and DFT didn't, at 300 K", "heat capacity: PET-OMat, quasi-harmonic to first order, at constant pressure, on a structure that the potential relaxed and DFT didn't, at 300 K", "mean linear thermal expansion: PET-OMat, quasi-harmonic to first order, on a structure that the potential relaxed and DFT didn't"], "in_general": "The potential, not DFT, relaxes the crystal, whose phonons are calculated with it pulled and pushed. Grüneisen's relation gives the expansion, at the volume of 0 K. A potential's phonons can change erratically with strain. Which axis expands most is often wrong. The potential gives the forces and stresses. Our own scripts relax the crystal and take its compliance and force constants by finite differences, phonopy interpolates those, and the scripts sum over the modes.", "caveats": ["This first-order formula was chosen here over the full quasi-harmonic one because it matched measured expansions better, and this crystal may have been among those compared."]}, "notes": ["Thermal expansion, quasi-harmonic to first order, in the learned potential PET-OMat, which learned PBE. The potential itself relaxed the crystal, to 30.00 Å³ per atom, and every value here is for that structure, which DFT didn't relax. The phonons are on a dense mesh, with the crystal pulled and pushed a little. It leaves out electrons, spins, defects, melting and other changes of phase, and any anharmonicity beyond the modes' shift with strain."], "structure": {"cell": {"a": 6.104}, "sites": [["Ga", "4a", 0, 0, 0], ["Sb", "4c", 0.25, 0.25, 0.25]], "relaxed_in": "r²SCAN+rVV10", "starting_structure": "a calculated one from the Materials Project"}, "values": {"mean_linear_thermal_expansion_at_300_K_by_a_learned_potential_in_10⁻⁶/K": 9.9, "mean_linear_thermal_expansion_from_300_to_1000_K_by_a_learned_potential_in_10⁻⁶/K": 10.4, "mean_Grüneisen_parameter_at_300_K_by_a_learned_potential": 0.96, "thermal_pressure_coefficient_at_300_K_by_a_learned_potential_in_MPa/K": 1.26, "Reuss_bulk_modulus_at_300_K_by_a_learned_potential_in_GPa": "41.0 (and 43.3 at 0 K without vibrations)", "heat_capacity_at_constant_pressure_at_300_K_by_a_learned_potential_in_J/(K·mol_of_atoms)": 24.1, "thermal_expansion_along_a_at_300_K_by_a_learned_potential_in_10⁻⁶/K": 9.9, "thermal_expansion_along_b_at_300_K_by_a_learned_potential_in_10⁻⁶/K": 9.9, "thermal_expansion_along_c_at_300_K_by_a_learned_potential_in_10⁻⁶/K": 9.9}, "notes_on_the_results": {"notes": ["At 300 K the mean linear coefficient is 9.9 × 10⁻⁶/K. The mean coefficient is 6.2 at 100 K, 9.2 at 200 K, 10.2 at 400 K, 10.4 at 500 K, 10.5 at 700 K, 10.5 at 1000 K and 10.6 at 1300 K, and averages 10.4 from 300 to 1000 K. The modes and the stiffness are kept as at 0 K, so a real crystal's coefficient usually rises further when hot.", "At 300 K the coefficient is the mean Grüneisen parameter, 0.96, times the heat capacity, 1.32 J/(K cm³), over three times the bulk modulus, 42.4 GPa by Reuss's bound, all at the volume that zero-point motion gives at 0 K. The first two multiply to the thermal pressure coefficient, by which the pressure rises at fixed volume: 1.26 MPa/K.", "The lowest third of the modes, at 57 cm⁻¹ on average and with 60% of their kinetic energy on Sb, have a Grüneisen parameter of −0.04, and add −0.1 × 10⁻⁶/K to the mean coefficient. For the middle third (151 cm⁻¹, 53% on Sb) those are 1.43 and 4.9, and for the highest (200 cm⁻¹, 63% on Ga) 1.54 and 5.1.", "Zero-point motion changes the static crystal's volume by +0.41%, and warming to 300 K by a further +0.60%. That takes the bulk modulus from the static crystal's 43.3 GPa to 41.0. The heat capacity at 300 K is 23.9 J/(K·mol of atoms) at constant volume, and 24.1 at constant pressure."]}, "run_times": {"this_calculation": ["The learned potential PET-OMat, relaxation (2 atoms): 9 s on 4 vCPUs (AMD EPYC).", "The learned potential PET-OMat, relaxation, and quasi-harmonic phonons in supercells (2-atom unit cell): 23 s on 4 vCPUs (AMD EPYC).", "Together these used 2.1 vCPU-minutes."]}}